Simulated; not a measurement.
{"formula": "MgZn2Te3", "space_group": "Cc", "property": "point defect", "of": {"defect": "Li on Zn's site", "site": ["Zn", "4a", 0.0005, 0.2537, 0.4993]}, "method": {"name": "r²SCAN+rVV10 supercell at one k-point, searched from several starting structures in PBEsol, corrected for its size, and set against HSE06's band edges", "program": "VASP 6.6.1, with our DFT code for the band edges and the permittivity, and pydefect 0.10.1 for the correction", "known_error": "Twenty-four acceptors' levels were 0.26 eV from measured ones on average, and mostly too deep; formation energies were 0.5 eV off for Schottky and Frenkel pairs, nearly all in halides, and a like calculation of neutral oxygen vacancies was 0.8 eV off."}, "notes": ["The remaining notes are on the crystal's structure and ground state.", "The gap in r²SCAN+rVV10 is typically 20 to 30% too narrow, by our tests.", "With spin–orbit coupling a gap in r²SCAN+rVV10 is usually too narrow, so it needn't be nearer the real one than the gap without."], "caution": "Some of these results are doubtful; see the notes after them.", "values": {"host_band_gap_eV": 2.59, "stable_charges": [0, -1], "transition_levels": [{"charges": "0/-1", "above_valence_band_eV": 0.08, "below_conduction_band_eV": 2.51, "kind": "shallow acceptor"}], "formation_energy_with_fermi_level_at_valence_band_top_eV": {"0": 1.15, "-1": 1.23}, "formation_energy_with_fermi_level_in_mid_gap_eV": -0.07, "growth_for_these_energies": {"favours_the_defect": "most", "chemical_potentials_from_elements_at_0_K_eV": {"Li": -1.72, "Zn": -0.98}, "in_equilibrium_with": ["the phases into which the crystal would decompose, in its place", "solid MgTe from the Materials Project", "solid ZnTe from the Materials Project", "solid Li₂Te from the Materials Project", "solid MgTe₂ from the Materials Project"]}}, "structure": {"cell": {"a": 7.594, "b": 13.187, "c": 7.57, "beta": 109.24}, "sites": [["Mg", "4a", 0, 0.0854, 0], ["Zn", "4a", 0.0005, 0.2537, 0.4993], ["Zn", "4a", 0.0011, 0.417, -0.0005], ["Te", "4a", 0.3681, 0.4094, 0.1139], ["Te", "4a", 0.3702, 0.2424, 0.6284], ["Te", "4a", 0.3875, 0.082, 0.1295]], "relaxed_in": "r²SCAN+rVV10", "starting_structure": "a calculated one from the Alexandria database"}, "ground_state": {"method": "r²SCAN+rVV10", "program": "our DFT code", "energy_above_hull_meV_per_atom": 15, "magnetic_order": "none"}, "notes_on_the_results": {"notes": ["Charges from +1 to −1 were calculated, in a supercell of 48 atoms whose images lie 11.6 Å apart. There, at one mean-value k-point, away from Γ, VASP relaxed nine defect structures with PBEsol, and then, with r²SCAN+rVV10, the best at each charge that the defect held. A relaxation stops, often at its first step in the second functional, once it is predicted to gain under 4 meV more in the first or 8 meV in the second, and that gain is counted. One that runs out of steps may have up to 50 meV left. The size correction (after Kumagai and Oba) uses a static permittivity of 9.2 to 9.3 by axis. Of two sites it is on the one that is lowest at a charge of −1, by 0.03 eV in PBEsol. Its other charges were started only there, and on another site its levels may differ.", "Aligned by the mean electrostatic potential, HSE06's valence-band top lies 0.27 eV below r²SCAN+rVV10's, and its conduction-band bottom 0.15 eV above r²SCAN+rVV10's, whose gap is 2.17 eV with the supercell's settings. These values leave out spin–orbit coupling, which narrows the ground state's gap by 0.25 eV. Unless it is said below, a deep level stays put while those edges move, so its depth changes by that edge's shift.", "The level (0/−1) is shallow: no deeper state of its hole was found by a search that began in PBEsol, and a hydrogen-like model with a calculated band mass of 0.5 free-electron masses binds it by roughly 0.08 eV.", "At a charge of −1, it has 4 Te at 2.68 Å, where Zn had 4 Te at 2.65 Å.", "These energies put the crystal 15 meV per atom above its competing phases of other formulas, which is within the functional's error, so it is taken as level with them, which narrows the chemical potentials' range or fixes them.", "With the Fermi level less than 1.36 eV below the conduction-band bottom its energy is below zero, so it would form until it had pushed the Fermi level back.", "Only the nearest neighbours are listed, so longer bonds may be left out. HSE06 often makes so wide a gap too narrow, by a few tenths of an eV or, in the widest, by over 2 eV, so levels may lie further from one edge or both than is given, and one just inside the true gap may be missed. The edges' error also passes into the formation energies of charged states, and of those with a shallow or localised carrier."]}, "run_times": {"this_property": ["Our DFT code, r²SCAN single point, 2 runs (12 atoms): 14 s (3×3×3 k-mesh) and 23 s (5×5×5 k-mesh) on 4 vCPUs.", "Our DFT code, r²SCAN single point with band energies, 3 runs (12 atoms): from 13 s (3×3×3 k-mesh, bands at 5 k-points) to 76 s (4×4×4 k-mesh, bands at 4 k-points) on 4 vCPUs, summing to 1.9 min.", "Our DFT code, HSE06 single point with band energies (12 atoms, 3×3×3 k-mesh, bands at 3 k-points): 2.2 min on 16 vCPUs (AMD EPYC).", "Our DFT code, r²SCAN DFPT Γ-point phonons, permittivity and Born charges with their ground state (12 atoms, 36 k-points, 6×6×6 k-mesh for the density and further k-points of its own for the field's response): 9 s on one H100 GPU.", "pydefect, finite-size charge corrections, 8 runs: 2 to 3 s each on 4 vCPUs, summing to 17 s.", "Its runs, timed or not, include those on the perfect crystal, and any on an element, but not those behind its hull of competing phases."]}}